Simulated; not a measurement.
{"formula": "BaCrF6", "space_group": "C2/m", "property": "dielectric response", "method": {"name": "r²SCAN+U (U = 1 eV on Cr) finite displacements for the vibrations and the Born charges, by forces and Berry phases, and HSE06 perturbation theory for the electronic permittivity, at 0 K, in its magnetic order", "program": "dft", "known_error": "In our tests of this method on magnetic insulators in which HSE06 gave a value, most of them with a U, the electronic permittivity was typically 5% from the measured one (12 crystals, whose mean errors reached 10%), and the static one typically 7% (15, many measured at room temperature, whose mean errors reached 21%)."}, "notes": ["Perturbation theory here doesn't take r²SCAN with spin, so the electronic permittivity is HSE06's, on the same structure.", "The indices and the reflectance, at normal incidence, hold well below the gap and above the vibrations, and the polarisability is by Clausius and Mossotti's relation. A single permittivity is a mean over directions, and the single index and the reflectance follow from the mean electronic permittivity. The principal indices are listed lowest first, and the birefringence is their spread.", "Tensors have x along a and y in the plane of a and b, and a Born tensor is that of the atom at its site's listed position, with a row for each direction of the field. An element's sites are numbered in the structure's order.", "The listed frequencies are harmonic, at Γ and transverse, with each degenerate set given once, and a negative one is imaginary. Stability away from Γ wasn't calculated.", "The remaining notes are on the crystal's structure and ground state.", "In our tests on five chlorides and bromides, the gap in r²SCAN with a U was up to 1.5 eV too narrow. We have tested no fluoride, whose gap may be several eV too narrow.", "r²SCAN+U can choose the wrong magnetic order, or give one to a crystal that really has none.", "With a U, an order of the d orbitals can distort a crystal far more than it really does."], "caution": "Some of these results are doubtful; see the notes after them.", "values": {"static_permittivity": null, "electronic_permittivity": 2.54, "ionic_permittivity": null, "refractive_index": 1.59, "principal_refractive_indices": [1.571, 1.585, 1.625], "birefringence": 0.054, "reflectance_below_the_gap": 0.052, "electronic_polarisability_Å3_per_formula_unit": 9.01, "static_permittivity_tensor": null, "electronic_permittivity_tensor": [[2.53, 0, 0.08], [0, 2.51, 0], [0.08, 0, 2.58]], "born_charges_e": [{"site": "Ba", "mean": 2.89, "tensor": [[2.88, 0, 0.04], [0, 2.82, 0], [0.06, 0, 2.96]]}, {"site": "Cr", "mean": 4.04, "tensor": [[3.86, 0, 0.38], [0, 4.0, 0], [0.39, 0, 4.27]]}, {"site": "F1", "mean": -1.16, "tensor": [[-1.96, 0, 0.27], [0, -0.58, 0], [0.25, 0, -0.95]]}, {"site": "F2", "mean": -1.15, "tensor": [[-0.71, 0.08, -0.24], [0.09, -1.41, 0.67], [-0.24, 0.68, -1.33]]}], "infrared_active_frequencies_cm-1": [101, 105, 123, 214, 221, 242, 290, 290, 347, 558, 593, 598], "permittivity_that_each_adds": null, "other_optical_frequencies_cm-1": [-32, 126, 138, 289, 290, 320, 448, 482, 617], "highest_polar_longitudinal_frequency_cm-1": 708}, "structure": {"cell": {"a": 6.433, "b": 7.43, "c": 4.774, "beta": 102.79}, "sites": [["Ba", "2a", 0, 0, 0], ["Cr", "2d", 0, 0.5, 0.5], ["F", "4i", 0.2289, 0, 0.577], ["F", "8j", 0.0949, 0.3299, 0.7697]], "relaxed_in": "r²SCAN+U (U = 1 eV on Cr)", "starting_structure": "a measured one from the Crystallography Open Database"}, "ground_state": {"method": "r²SCAN+U", "program": "dft", "energy_above_hull_meV_per_atom": 0, "magnetic_order": "ferromagnetic", "kind_of_order_is_decided_in_this_method": false}, "notes_on_the_results": {"notes": ["The static permittivity is too unsure to count as a result. A vibration at Γ is imaginary, at 32i cm⁻¹, so in r²SCAN+U the crystal would distort, unless zero-point motion or heat holds it. The ions' response holds only at a minimum. Moving the atoms along the vibration at 32i cm⁻¹ would lower the space group to P-1. As calculated, the static permittivity would be 8.93 along b, and from 7.99 to 9.67 in the plane of a and c, with a mean of 8.86.", "The lowest optical vibration's kinetic energy is 100% F, and the highest one's 100% F.", "By site, the lowest vibration's kinetic energy is 67% F2 and 33% F1.", "Where the gap without exact exchange is narrow or closed, as it is here, HSE06's electronic permittivity can be far off.", "The structure's symmetry forbids piezoelectricity.", "For comparison, the crystal was relaxed again and calculated wholly in PBEsol, with a U of 2.8 eV on Cr. Its volume there is 1.2% smaller. That gives a mean electronic permittivity of 2.91 and a static one of 10.7, with the lowest vibration at 7 cm⁻¹. That relaxation, and any run in PBEsol with phonons or Berry phases, count in this record's times, but not in its values.", "The remaining notes are on the crystal's structure and ground state.", "The crystal's relaxation began in space group R-3m with 8 atoms in the primitive cell, and didn't keep that symmetry.", "Learned potentials relaxed some other structures of this formula and put them higher, and DFT didn't calculate them, so one may still be lower.", "The magnetic order is undecided, since the lowest states are too close to rank with confidence.", "The gap depends on the order: in r²SCAN+U and on the same k-points, another state, with opposed spins and no net moment, has a gap that is 0.10 eV wider."]}, "run_times": {"this_property": ["r²SCAN+U finite-difference Γ-point phonons with their ground state (8 atoms, 240 k-points, spin-polarised): 4.6 min on 16 vCPUs (AMD EPYC).", "r²SCAN+U single point with Berry-phase polarisation, 15 runs (8 atoms, 8×8×8 k-mesh, spin-polarised): 35 to 92 s each on 16 vCPUs (AMD EPYC), summing to 16 min.", "HSE06 single point (8 atoms, 75 k-points, spin-polarised): 1.8 min on 16 vCPUs (AMD EPYC).", "HSE06 DFPT permittivity and Born charges with their ground state (8 atoms, 75 k-points, spin-polarised): 6.2 min on 16 vCPUs (AMD EPYC).", "PBEsol+U single point, 5 runs (8 atoms, spin-polarised): from 6 s (48 k-points, light settings) to 14 s (384 k-points) on 4 vCPUs (AMD EPYC), summing to 43 s.", "PBEsol+U search for the lowest filling of the orbitals, 2 runs (8 atoms, 3×3×3 k-mesh, spin-polarised, light settings): 4 to 20 s each on 4 vCPUs (AMD EPYC).", "PBEsol+U relaxation, 2 runs (8 atoms, spin-polarised): 11 s (360 k-points, 2 steps) and 16 s (160 k-points, 8 steps) on 16 vCPUs (AMD EPYC).", "PBEsol+U single point with band energies (8 atoms, 360 k-points, bands at 324 k-points, spin-polarised): 19 s on 16 vCPUs (AMD EPYC).", "PBEsol+U single point with band energies (8 atoms, 360 k-points, bands at 5 k-points, spin-polarised): 11 s on 4 vCPUs (AMD EPYC).", "PBEsol+U DFPT Γ-point phonons, permittivity and Born charges with their ground state (8 atoms, 240 k-points, 960-point k-mesh for the field's response in a reduced basis, spin-polarised): 5.7 min on 16 vCPUs (AMD EPYC).", "Together these used 9.4 vCPU-hours."]}}